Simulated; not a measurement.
{"formula": "SiO2", "space_group": "C2/c", "property": "effective masses", "method": {"name": "r²SCAN without spin–orbit coupling or phonons, as the bare bands' conductivity masses, averaged over each edge's carriers at 300 K", "program": "The DFT code and BoltzTraP2 26.3.1", "known_error": "We have no test on bands as narrow as its holes', whose masses depend strongly on the functional, and whose real carriers often hop as small polarons, while in our tests the electrons' masses of 12 semiconductors were 8% off HSE06's."}, "notes": ["A carrier's mass is the harmonic mean over directions.", "The distance to the next band is the least at one k-point, among the states within 0.1 eV of the edge.", "Coordinates of k are in the reciprocal axes of the conventional cell.", "The remaining notes are on the crystal's structure and ground state.", "The gap in r²SCAN is typically 20 to 30% too narrow, by our tests."], "caution": "The crystal's structure or ground state is in some doubt; see the notes after the results.", "values": {"electron_mass_mₑ": 0.58, "electron_masses_by_direction_mₑ": {"along b": 0.56, "at 16° from a": 0.57, "at 16° from the normal to the ab plane": 0.59}, "electron_density_of_states_mass_mₑ": 0.57, "effective_density_of_conduction_states_at_300_K_per_cm3": 1.1e+19, "conduction_bottom_at": "Γ", "distance_to_the_next_conduction_band_eV": 0.32, "hole_mass_mₑ": 3.0, "hole_masses_by_direction_mₑ": {"along a": 1.7, "along b": 2.6, "normal to the ab plane": 44}, "hole_density_of_states_mass_mₑ": 3.8, "effective_density_of_valence_states_at_300_K_per_cm3": 1.9e+20, "valence_top_at": "zone-boundary point k = (1, 0, 0)", "distance_to_the_next_valence_band_eV": 0.0}, "measured": ["Measured on SiO2 (amorphous): electron mass 0.5 m_e (film, tunnelling effective mass, thermally grown thin oxide, Fowler-Nordheim tunnelling)."], "structure": {"cell": {"a": 13.871, "b": 4.958, "c": 17.311, "beta": 106.3}, "sites": [["Si", "8f", 0.0203, 0.086, 0.0922], ["Si", "8f", 0.0572, 0.4323, 0.8391], ["Si", "8f", 0.2407, 0.2089, 0.1956], ["O", "4a", 0, 0, 0], ["O", "4e", 0, 0.4567, 0.25], ["O", "8f", 0.0005, 0.1658, 0.6446], ["O", "8f", 0.0537, 0.3337, 0.4031], ["O", "8f", 0.1351, 0.1811, 0.1277], ["O", "8f", 0.1724, 0.3631, 0.846], ["O", "8f", 0.2456, 0.0155, 0.2717]], "relaxed_in": "r²SCAN", "starting_structure": "a calculated one from the Materials Project"}, "ground_state": {"method": "r²SCAN", "program": "dft", "energy_above_hull_meV_per_atom": 12, "magnetic_order": "none"}, "notes_on_the_results": {"notes": ["The remaining notes are on the crystal's structure and ground state.", "The crystal's relaxation began in space group P2_1/c with 72 atoms in the primitive cell, and ended within 0.03 Å of the higher symmetry of space group C2/c.", "The crystal lies 12 meV per atom above another structure of this formula, a measured one (COD 9005017) in space group P3_221."]}, "run_times": {"this_property": ["r²SCAN single point with band energies, 6 runs (36 atoms, 25 k-points): from 13 s (bands at 35 k-points) to 48 s (bands at 320 k-points) on 16 vCPUs (AMD EPYC), summing to 3.0 min.", "BoltzTraP2, band interpolation and Boltzmann transport (36 atoms, 10 bands, 339 irreducible k-points): 13 s on 4 vCPUs (Intel Xeon).", "Together these used 49 vCPU-minutes."]}}